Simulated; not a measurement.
{"formula": "YNi3Ga2", "space_group": "Cmmm", "property": "Bader charges", "method": {"name": "r²SCAN, with Bader's analysis of the density", "program": "our DFT code", "known_error": "In our tests on over 100 crystals, our DFT code's and VASP's mean charges of an element differed by 0.01 e in the median, and by about 0.3 e at most, in perchlorates, where our DFT code's match a calculation with all the electrons."}, "notes": ["A Bader charge is not an oxidation state: in a salt it's usually smaller, and in an alloy it also counts how the atoms share the space.", "Our own script averages the atoms' charges, and gives any maximum of the density on a bond between two like atoms of a non-metal or metalloid to those atoms.", "Electrons between the atoms, as in an electride, count as an atom's unless the density has a maximum there."], "caution": "The crystal's structure or ground state is in some doubt; see the notes after the results.", "values": {"mean_charges_e": {"Y": 1.7, "Ni": -0.49, "Ga": -0.11}, "mean_basin_volumes_Å3": {"Y": 14.8, "Ni": 14.0, "Ga": 15.3}}, "structure": {"cell": {"a": 5.099, "b": 8.547, "c": 4.008}, "sites": [["Y", "2a", 0, 0, 0], ["Ni", "2c", 0.5, 0, 0.5], ["Ni", "4i", 0, 0.3337, 0], ["Ga", "4f", 0.25, 0.25, 0.5]], "relaxed_in": "r²SCAN", "starting_structure": "a guess, made by putting other elements into another crystal's structure, and relaxing or resizing it with learned potentials"}, "ground_state": {"method": "r²SCAN", "program": "our DFT code", "energy_above_hull_meV_per_atom": 33, "magnetic_order": "none"}, "notes_on_the_results": {"notes": ["The remaining notes are on the crystal's structure and ground state.", "The crystal lies 33 meV per atom above another structure of this formula, one built by analogy with a form of TbNi₃Ga₂, in space group P-62m.", "Another structure of this formula, a measured one (COD 1523637) in space group P6/mmm, lies 19 meV per atom below the crystal."]}, "run_times": {"this_property": ["Our DFT code, r²SCAN single point with Bader charges (6 atoms, 960 k-points): 25 s on 4 vCPUs (Intel Xeon)."]}}